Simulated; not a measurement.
{"formula": "TeSeF", "space_group": "P-1", "property": "orbital make-up of the electronic states", "method": {"name": "r²SCAN+rVV10, with Löwdin's projections of the states", "program": "our DFT code", "known_error": "In our tests on 61 crystals, our DFT code and VASP agreed within 0.05 eV on a centre and 1 point on a share nine times in ten, but another choice of orbitals often changes a share by 10 to 60% of itself, and typically moves a centre by 0.1 eV, or by 0.3 for an early metal's d and 0.7 for a metal's p."}, "notes": ["Our DFT code projects the states on free atoms' orbitals, made orthogonal by Löwdin's method, and our own script averages over energy, so counts and shares are approximate.", "A shell's centre is the mean energy of the middle 80% of its filled states, over all its element's atoms, and its marks are the means around their 10% and 90% points. Its count includes its share of the bonds, so a formally empty shell has one too.", "What a shell has below the lowest energy that is counted, as in the 2s bands of N, O and F, is left out, so its count can be short.", "Energies are from the Fermi level, and states are counted down to −12 eV, or −17 for Te 5s. A shell may have gaps between its marks, so its centre is a mean and needn't be a level. Weight in a distant band can pull a mark far out, and the centre too.", "Densities of states are of both spins, and are converged to about 5%, except beside narrow peaks and in dips. Those at the Fermi level are averaged over about 0.1 eV, so beside a steep edge they take in its tail.", "The rest of the states lies in shells that aren't named, such as most elements' outer s, or in no orbital, as between the atoms.", "These states are calculated without spin–orbit coupling, which would split Se 4p and Te 5p."], "caution": "The crystal's structure or ground state is in some doubt; see the notes after the results.", "values": {"filled_shells": {"Te 5s": {"electrons_per_atom": 1.9, "centre_eV": -11.54, "lower_mark_eV": -14.9, "upper_mark_eV": -3.9}, "Te 5p": {"electrons_per_atom": 2.9, "centre_eV": -4.38, "lower_mark_eV": -6.7, "upper_mark_eV": -1.6}, "Se 4p": {"electrons_per_atom": 4.2, "centre_eV": -3.09, "lower_mark_eV": -6.2, "upper_mark_eV": -1.4}, "F 2p": {"electrons_per_atom": 5.6, "centre_eV": -5.12, "lower_mark_eV": -6.6, "upper_mark_eV": -2.9}}, "states_at_the_fermi_level_per_eV_per_atom": 0.039, "mean_states_per_eV_per_atom_in_ranges_from_the_fermi_level": {"−1.5 to 0 eV": 0.2, "−0.3 to 0 eV": 0.04, "0 to 0.3 eV": 0.097, "0 to 1.5 eV": 0.26}, "shares_at_the_fermi_level_percent": {"Te 5p": 75, "Se 4p": 15, "F 2p": 4, "Te 5s": 3, "the rest": 3}, "states_at_the_fermi_level_per_eV_per_atom_of_its_element": {"Te 5s": 0.003, "Te 5p": 0.087, "Se 4p": 0.018, "F 2p": 0.005}}, "structure": {"cell": {"a": 3.737, "b": 6.047, "c": 7.092, "alpha": 109.96, "beta": 103.79, "gamma": 107.13}, "sites": [["Te", "2i", 0.181, 0.0879, 0.2563], ["Se", "2i", 0.5291, 0.2495, 0.7738], ["F", "2i", 0.2758, 0.6605, 0.735]], "relaxed_in": "r²SCAN+rVV10", "starting_structure": "a calculated one from the Alexandria database"}, "ground_state": {"method": "r²SCAN+rVV10", "program": "our DFT code", "energy_above_hull_meV_per_atom": 126, "magnetic_order": "none"}, "notes_on_the_results": {"notes": ["Within 1.5 eV of the Fermi level the density of states, per eV and atom and averaged over about 0.1 eV, is highest (0.54) at the upper end of that range. Within 1.5 eV of the Fermi level it is lowest (0.020) at −0.05 eV.", "The remaining notes are on the crystal's structure and ground state.", "The ground state's bands, in r²SCAN+rVV10, touch or overlap only slightly, and that functional can close a real gap."]}, "run_times": {"this_property": ["Our DFT code, r²SCAN+rVV10 single point with density of states (6 atoms, 420 k-points, 2,717-point k-mesh for the density of states): 41 s on 16 vCPUs (AMD EPYC)."]}}